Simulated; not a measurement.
{"formula": "Ti8AlC4", "space_group": "I4/m", "property": "Raman spectrum", "method": {"name": "harmonic modes at Γ, from force constants by perturbation theory in r²SCAN", "program": "The DFT code, with our own scripts for the modes and their symmetries", "known_error": "In our tests on 8 metals, half of 23 measured Raman lines were met within 2.1%, but three were 13 to 15% off."}, "notes": ["Only a few kinds of bond are examined in naming a mode's motion, so it may also stretch others.", "The lines' areas aren't calculated.", "The k-points can move a metal's low modes far: in our tests a denser mesh raised one by half in one metal, and made a large imaginary one real in another."], "caution": "Some of these results are doubtful; see the notes after them.", "values": {"lines_allowed_by_symmetry": 15, "strongest_line_cm-1": null, "strongest_line_percent_of_area": null, "strongest_line_efficiency_1e-9_per_cm_per_sr": null, "total_efficiency_1e-9_per_cm_per_sr": null, "lines": [{"frequency_cm-1": 118, "symmetry": "Bg", "kinetic_energy_and_motion": "Ti 100%"}, {"frequency_cm-1": 213, "symmetry": "Ag", "kinetic_energy_and_motion": "Ti 100%"}, {"frequency_cm-1": 223, "symmetry": "Eg", "kinetic_energy_and_motion": "Ti 92%"}, {"frequency_cm-1": 225, "symmetry": "Ag", "kinetic_energy_and_motion": "Ti 87%"}, {"frequency_cm-1": 232, "symmetry": "Bg", "kinetic_energy_and_motion": "Ti 93%"}, {"frequency_cm-1": 266, "symmetry": "Eg", "kinetic_energy_and_motion": "Ti 99%"}, {"frequency_cm-1": 287, "symmetry": "Ag", "kinetic_energy_and_motion": "Ti 100%"}, {"frequency_cm-1": 288, "symmetry": "Bg", "kinetic_energy_and_motion": "Ti 95%"}, {"frequency_cm-1": 325, "symmetry": "Ag", "kinetic_energy_and_motion": "Ti 96%"}, {"frequency_cm-1": 372, "symmetry": "Bg", "kinetic_energy_and_motion": "Ti 97%"}, {"frequency_cm-1": 548, "symmetry": "Bg", "kinetic_energy_and_motion": "C 93%; stretches Ti–C"}, {"frequency_cm-1": 549, "symmetry": "Ag", "kinetic_energy_and_motion": "C 88%; stretches Ti–C"}, {"frequency_cm-1": 657, "symmetry": "Eg", "kinetic_energy_and_motion": "C 92%; stretches Ti–C"}, {"frequency_cm-1": 664, "symmetry": "Bg", "kinetic_energy_and_motion": "C 92%; stretches Ti–C"}, {"frequency_cm-1": 680, "symmetry": "Ag", "kinetic_energy_and_motion": "C 95%; stretches Ti–C"}], "optical_modes_by_where_symmetry_allows_them": {"Raman": "6Ag + 6Bg + 3Eg", "infrared": "3Au + 6Eu", "neither Raman nor infrared": "3Bu"}}, "structure": {"cell": {"a": 10.59, "c": 3.114}, "sites": [["Ti", "8h", 0.0417, 0.3416, 0], ["Ti", "8h", 0.3113, 0.3517, 0], ["Al", "2a", 0, 0, 0], ["C", "8h", 0.1548, 0.6764, 0]], "relaxed_in": "r²SCAN", "starting_structure": "a calculated one from the Alexandria database"}, "ground_state": {"method": "r²SCAN", "program": "dft", "energy_above_hull_meV_per_atom": 34, "magnetic_order": "none"}, "notes_on_the_results": {"notes": ["In r²SCAN the crystal has no gap, so any laser would be in resonance.", "A separate calculation of its harmonic spectrum, by frozen waves, found no imaginary mode at its own wavevectors."]}, "run_times": {"this_property": ["r²SCAN DFPT Γ-point phonons with their ground state (13 atoms, 625 k-points): 63 min on 16 vCPUs (AMD EPYC)."]}}